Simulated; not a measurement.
{"reaction": "[Ni(C₃H₄N₂)(H₂O)₅]²⁺ + C₃H₄N₂ ⇌ [Ni(C₃H₄N₂)₂(H₂O)₄]²⁺ + H₂O", "what": "Binding of C₃H₄N₂, to give Ni(II) with 2 × imidazole, at a net charge of +2", "ligand": {"name": "imidazole", "as_a_neutral_molecule": "C₃H₄N₂", "SMILES_without_its_movable_protons,_and_with_its_donors_numbered": "c1c[n-:1]c[n:2]1"}, "about": "An equilibrium in water at 25 °C and infinite dilution, of the sort that decides what wet etches, cleans and polishes dissolve and keep in solution. A complex here has one central atom, and is given in its lowest form found, with whatever number of bound waters that has. Ions and ligands are crossed to fill series, so many of these species would really precipitate, polymerise or react further, or form too slowly to be seen, and none of that is considered.", "series": ["Binding of C₃H₄N₂, to give M(II) with 2 × imidazole, at a net charge of +2", "Binding of L, with a charge of 0, to give Ni(II) with 2 × L, at a net charge of +2", "Binding of C₃H₄N₂, to give Ni(II) with n × imidazole, at a net charge of +2"], "method": {"solvent": "There are two models of the water, both inside a continuum. The fuller one gives each solute 12 explicit outer waters, beyond any that are bound to its centre. The other has no outer waters. The continuum has no hydrogen bonds, and hydrates small or highly charged ions too weakly, so without outer waters a reaction that neutralises charge is often too favourable by many powers of ten.", "structures": "The learned potential OrbMol-v2, with a cheap continuum and corrections from DFT, searched the number of bound waters, the donors, the protons' places, the shape and the conformation. The lowest forms were then relaxed in B3LYP-D4 by PySCF, in C-PCM water with SMD's radii, with def2-SVP on H to F, def2-TZVP on heavier atoms (less the main groups' f functions), and diffuse functions on N, chalcogens and halogens. They were ranked by their free energy in ωB97M-V, the main method, less 8 kJ/mol for each bound water, which is our estimate of its gain from outer waters. The lowest was given outer waters, as were any close second and any likely form with one or two more bound waters, which may last only among outer ones. The lowest of those was then taken, by that method and the potential's vibrations, or by DFT's own where those were in doubt. It's used in every method. The model with no outer waters uses the form from which that cluster was begun, which needn't be its own lowest. Except under its clusters, a species is described below as it is with no outer waters.", "outer_waters": "The learned potential searched about 250 arrangements of the outer waters on that form, and B3LYP-D4 relaxed the whole of the likeliest cluster in which the solute keeps its protons and ligands. Its vibrations are from one-sided differences of DFT's forces, less the potential's estimate of their anharmonic error. A solute X has the chemical potential of X(H₂O)₁₂, less that of (H₂O)₁₂ at a twelfth of the liquid's concentration. One minimum so stands for the liquid's many arrangements. Bound waters may come off as it relaxes, which leaves more than 12 outer ones, and those further ones are subtracted at water's own chemical potential. The solute's conformation isn't searched again among the waters, so it may keep an inner hydrogen bond that they would really open. A free ligand, or an ion with only water's ligands, usually has the mean of two or three independent searches. Any CCSD(T) value with outer waters is ωB97M-V's, plus what CCSD(T) changes in the reaction without them, in which each proton is for this counted as H₃O⁺ less H₂O. There is none if a species has another form among the waters.", "free_energies": "All methods share the terms for nuclear motion: a rigid rotor with B3LYP-D4's unscaled harmonic vibrations, from differences of its forces, with Grimme's free-rotor entropy for modes under about 100 cm⁻¹. Small imaginary wavenumbers, which waters' nearly free turns often give, count as real. The terms include the spin's multiplicity and the symmetry number, which for a complex and its clusters is that of its donors on the nearest ideal polyhedron, halved if it's chiral and its ligand isn't. A linear complex has the whole molecule's, if that is larger. Other forms, conformers and orbital degeneracy aren't counted. Solutes are at 1 mol/L, and water is the pure liquid.", "energies": "Final energies are single points by PySCF, in the def2-TZVPD basis with density fitting, in SMD's continuum of water at 25 °C, with SMD18's radii for Br and I and at least 2 Å for each metal. Elements past Kr have def2's scalar-relativistic core potentials, and there is no other relativity, no spin–orbit coupling and no counterpoise correction. The second continuum is C-PCM, with 1.2 times the van der Waals radii (1.32 Å for H, and at least 2.4 Å for metals) and no surface tensions. The values in a vacuum are on the same structures. There most ions with two or more negative charges don't bind their last electrons, which only the basis holds in. Open shells are unrestricted. Several fillings of the centre's open shell were tried where its levels lie close. ", "water": "With outer waters, a water molecule's chemical potential is the step from (H₂O)₁₂ to (H₂O)₁₃, by the means of about 16 searches of each. Without them, it's that of one molecule in the continuum, at 55.34 mol/L.", "properties": "Charges, spins and Wiberg's bond orders are of ωB97M-V's orbitals in SMD, in intrinsic atomic orbitals that are built on the free atoms' Hartree–Fock orbitals. The frontier levels are that calculation's too, where the lowest empty one is often a diffuse state, and the dipole is about the centre of mass.", "tests": "Of 464 species that were searched again with twice the starts, 13 came out over 14 kJ/mol lower with outer waters, which is 2.5 powers of ten in a constant, and 13 as much higher. The largest fall was 25 kJ/mol. Of 925 searches of outer waters on ions that had several, 1 ended over 25 kJ/mol above their middle one, or the lower of two. Such a stray is left out, but wouldn't be noticed in a complex with a ligand, which nearly always has only one. In 189 reactions with no outer waters, ωB97M-V/def2-QZVPPD was 2.9 kJ/mol from the main method on average (4.2% of their free energies' mean size). In 189 reactions with no outer waters, ωB97M-V by Psi4 was 0.9 kJ/mol from the main method on average (1.3% of their free energies' mean size).", "runs": "The runs below include those on rival forms, whose warnings needn't apply to the forms that are used."}, "results": [{"model": "with 12 outer waters", "equation": "[Ni(C₃H₄N₂)(H₂O)₅]²⁺ + C₃H₄N₂ ⇌ [Ni(C₃H₄N₂)₂(H₂O)₄]²⁺ + H₂O", "known_error": "Against 553 binding constants that were measured, or follow from measured constants, ωB97M-V's values with 12 outer waters were 2.5 powers of ten off on average (50% of their mean size), with a mean error of +1.8. The other methods' average misses were: PBE0-D3(BJ) 3.3, r²SCAN-D4 2.9, CCSD(T) 2.5 (on 131). Between like-charged cases that differ only in the ion or the ligand, the 2741 changes were off by 67% of their measured mean size, and 92% of the 1754 of a power of ten or more had the right sign. Within one oxidation state, the 2708 changes were off by 67% of their measured mean size, and 92% of the 1736 of a power of ten or more had the right sign. The check of ωB97M-V, whose marks were 2 powers of ten, 50% and 85%, was missed. For the 270 with a ligand that we class, like this one, as binding by one donor, the mean error was +0.3, with a standard deviation of 1.9. For the 78 with this case's charges, the mean error was +2.4, with a standard deviation of 1.8. For the 43 with this ion, the mean error was +3.4, with a standard deviation of 2.5. For the 24 with this ligand, the mean error was +1.0, with a standard deviation of 1.2.", "scatter": "Independent searches of one solute's outer waters scatter by about 6 kJ/mol, which here is a standard deviation of about 1.5 in the value.", "log₁₀ K of binding": {"ωB97M-V": 4.5, "PBE0-D3(BJ)": 4.8, "r²SCAN-D4": 4.4}, "agreement": "The 3 methods agree in sign, and span 0.4, or 9% of ωB97M-V's value. They share the structures and the model of the water, whose errors aren't in that spread."}, {"model": "with no outer waters", "equation": "[Ni(C₃H₄N₂)(H₂O)₅]²⁺ + C₃H₄N₂ ⇌ [Ni(C₃H₄N₂)₂(H₂O)₄]²⁺ + H₂O", "known_error": "Against 553 binding constants that were measured, or follow from measured constants, ωB97M-V's values with no outer waters were 9.3 powers of ten off on average (185% of their mean size), with a mean error of +9.3. The other methods' average misses were: PBE0-D3(BJ) 10.0, r²SCAN-D4 10.1, LC-ωPBE-D3(BJ) 10.4, CCSD(T) 9.1 (on 188). Between like-charged cases that differ only in the ion or the ligand, the 2741 changes were off by 121% of their measured mean size, and 93% of the 1754 of a power of ten or more had the right sign. Within one oxidation state, the 2708 changes were off by 120% of their measured mean size, and 93% of the 1736 of a power of ten or more had the right sign. The check of ωB97M-V, whose marks were 2 powers of ten, 50% and 85%, was missed. For the 270 with a ligand that we class, like this one, as binding by one donor, the mean error was +6.9, with a standard deviation of 5.1. For the 78 with this case's charges, the mean error was +4.3, with a standard deviation of 3.5. For the 43 with this ion, the mean error was +9.3, with a standard deviation of 5.4. For the 24 with this ligand, the mean error was +1.2, with a standard deviation of 1.1.", "log₁₀ K of binding": {"ωB97M-V": 3.2, "PBE0-D3(BJ)": 3.5, "r²SCAN-D4": 3.3, "LC-ωPBE-D3(BJ)": 4.5}, "agreement": "The 4 methods agree in sign, and span 1.3, or 41% of ωB97M-V's value. They share the structures and the model of the water, whose errors aren't in that spread.", "in_another_continuum": {"ωB97M-V in C-PCM": 4.5}}], "free_energy's_parts_kJ_per_mol": {"ωB97M-V energy in a vacuum": -109.2, "ωB97M-V SMD solvation": 69.1, "B3LYP-D4 nuclear motion, with spin and symmetry": 21.6, "total with no outer waters": -18.4, "ωB97M-V change to the model with outer waters": -7.5, "total with 12 outer waters": -26.0}, "species": [{"species": "[Ni(C₃H₄N₂)(H₂O)₅]²⁺", "spin": "triplet", "spins_tried": ["triplet"], "ωB97M-V_⟨S²⟩": 2.003, "coordination_number": 6, "shape": "octahedral", "opposite_each_other": ["H₂O and H₂O", "H₂O and H₂O", "H₂O and ring N of C₃H₄N₂"], "bonds_to_the_centre": [{"donor": "ring N of C₃H₄N₂", "B3LYP-D4_lengths_Å": [2.034], "ωB97M-V_bond_orders": [0.25]}, {"donor": "H₂O", "B3LYP-D4_lengths_Å": [2.105, 2.106, 2.109, 2.11, 2.111], "ωB97M-V_bond_orders": [0.15, 0.16, 0.15, 0.15, 0.16]}], "ωB97M-V_charges_e": {"Ni": 1.39, "C₃H₄N₂": 0.15, "H₂O, on average": 0.09}, "ωB97M-V_spin_on_the_centre": 1.77, "the_ligands'_movable_protons_are_on": {"ring N": 1}, "most_positive_proton": {"on": "O", "ωB97M-V_charge_e": 0.434, "B3LYP-D4_bond_length_Å": 0.971}, "ωB97M-V_levels_eV": {"highest filled": -9.342, "lowest empty": 0.443}, "ωB97M-V_dipole_D": 2.08, "ωB97M-V_SMD_solvation_energy_kJ_per_mol": -821.0, "B3LYP-D4_zero_point_energy_kJ_per_mol": 516.9, "symmetry_number": 4, "searched": {"relaxations by the learned potential": 528, "constitutions ranked by DFT": 17, "forms that DFT began to relax": 9}, "its_clusters_with_outer_waters": [{"hydrogen_bonds_given_to_the_outer_waters": 9, "hydrogen_bonds_taken_from_them": 2, "ωB97M-V_charge_on_them_e": 0.49, "B3LYP-D4_bonds_to_the_centre_Å": {"ring N of C₃H₄N₂": [2.049], "H₂O": [2.083, 2.105, 2.107, 2.11, 2.16]}, "ωB97M-V_chemical_potential_less_that_with_no_outer_waters_kJ_per_mol": -14.7}]}, {"species": "C₃H₄N₂", "spin": "singlet", "the_ligands'_movable_protons_are_on": {"ring N": 1}, "most_positive_proton": {"on": "N", "ωB97M-V_charge_e": 0.364, "B3LYP-D4_bond_length_Å": 1.018}, "ωB97M-V_most_negative_donor's_charge_e": -0.49, "ωB97M-V_levels_eV": {"highest filled": -8.855, "lowest empty": 1.302}, "ωB97M-V_dipole_D": 5.42, "ωB97M-V_SMD_solvation_energy_kJ_per_mol": -39.2, "B3LYP-D4_zero_point_energy_kJ_per_mol": 186.9, "symmetry_number": 1, "searched": {"relaxations by the learned potential": 132, "constitutions ranked by DFT": 1, "forms that DFT began to relax": 1}, "its_clusters_with_outer_waters": [{"hydrogen_bonds_given_to_the_outer_waters": 1, "hydrogen_bonds_taken_from_them": 1, "ωB97M-V_charge_on_them_e": -0.06, "ωB97M-V_chemical_potential_less_that_with_no_outer_waters_kJ_per_mol": 12.3}, {"hydrogen_bonds_given_to_the_outer_waters": 1, "hydrogen_bonds_taken_from_them": 2, "ωB97M-V_charge_on_them_e": -0.07, "ωB97M-V_chemical_potential_less_that_with_no_outer_waters_kJ_per_mol": 14.3}, {"hydrogen_bonds_given_to_the_outer_waters": 1, "hydrogen_bonds_taken_from_them": 2, "ωB97M-V_charge_on_them_e": -0.08, "ωB97M-V_chemical_potential_less_that_with_no_outer_waters_kJ_per_mol": 11.4}]}, {"species": "[Ni(C₃H₄N₂)₂(H₂O)₄]²⁺", "spin": "triplet", "spins_tried": ["triplet", "singlet"], "ωB97M-V_⟨S²⟩": 2.004, "coordination_number": 6, "shape": "octahedral", "opposite_each_other": ["H₂O and H₂O", "H₂O and ring N of C₃H₄N₂", "H₂O and ring N of C₃H₄N₂"], "bonds_to_the_centre": [{"donor": "ring N of C₃H₄N₂", "B3LYP-D4_lengths_Å": [2.044, 2.046], "ωB97M-V_bond_orders": [0.24, 0.24]}, {"donor": "H₂O", "B3LYP-D4_lengths_Å": [2.13, 2.13, 2.134, 2.142], "ωB97M-V_bond_orders": [0.15, 0.14, 0.14, 0.14]}], "ωB97M-V_charges_e": {"Ni": 1.37, "C₃H₄N₂, on average": 0.14, "H₂O, on average": 0.09}, "ωB97M-V_spin_on_the_centre": 1.76, "the_ligands'_movable_protons_are_on": {"ring N": 2}, "most_positive_proton": {"on": "O", "ωB97M-V_charge_e": 0.431, "B3LYP-D4_bond_length_Å": 0.971}, "ωB97M-V_levels_eV": {"highest filled": -9.182, "lowest empty": 0.516}, "ωB97M-V_dipole_D": 4.43, "ωB97M-V_SMD_solvation_energy_kJ_per_mol": -760.2, "B3LYP-D4_zero_point_energy_kJ_per_mol": 644.7, "symmetry_number": 2, "searched": {"relaxations by the learned potential": 1320, "constitutions ranked by DFT": 31, "forms that DFT began to relax": 21}, "B3LYP-D4_harmonic_wavenumbers_cm⁻¹": "54i 25 41 52 63 79 80 86 107 131 137 146 148 154 163 178 184 202 214 226 236 276 296 312 324 426 433 446 471 570 579 586 590 618 620 661 662 690 692 760 761 857 858 889 889 933 934 959 961 1075 1076 1098 1099 1138 1141 1200 1204 1281 1282 1378 1379 1456 1457 1536 1538 1578 1579 1582 1583 1587 1587 3267 3270 3283 3285 3290 3291 3596 3598 3749 3750 3753 3755 3825 3826 3827 3831", "B3LYP-D4_atoms_Å": "Ni 0.000 0.000 0.000; C -2.066 -3.680 -0.411; C -1.831 -2.477 0.209; N -0.821 -1.816 -0.462; C -0.449 -2.600 -1.466; N -1.181 -3.733 -1.464; H -2.767 -4.483 -0.200; H -2.315 -2.050 1.083; H 0.330 -2.385 -2.193; C 4.138 -0.910 -0.039; C 3.071 -0.079 -0.272; N 1.909 -0.722 0.108; C 2.262 -1.917 0.563; N 3.601 -2.063 0.490; H 5.206 -0.788 -0.198; H 3.062 0.927 -0.684; H 1.590 -2.684 0.941; O 0.243 0.501 -2.056; O 0.638 1.987 0.482; O -1.931 0.901 -0.125; O -0.297 -0.312 2.086; H -1.088 -4.496 -2.132; H 4.122 -2.890 0.778; H -0.440 1.120 -2.362; H 1.088 0.930 -2.268; H 1.265 2.016 1.222; H 1.099 2.423 -0.253; H -2.028 1.678 0.449; H -2.684 0.327 0.090; H 0.532 -0.282 2.591; H -0.870 0.354 2.500", "its_clusters_with_outer_waters": [{"hydrogen_bonds_given_to_the_outer_waters": 9, "hydrogen_bonds_taken_from_them": 1, "ωB97M-V_charge_on_them_e": 0.51, "B3LYP-D4_bonds_to_the_centre_Å": {"ring N of C₃H₄N₂": [2.051, 2.064], "H₂O": [2.112, 2.128, 2.142, 2.147]}, "ωB97M-V_chemical_potential_less_that_with_no_outer_waters_kJ_per_mol": -18.6}], "the_first_cluster's_B3LYP-D4_atoms_Å": "Ni 0.000 0.000 0.000; C -2.446 -3.450 -0.339; C -1.961 -2.359 0.343; N -1.033 -1.714 -0.447; C -0.956 -2.401 -1.580; N -1.795 -3.456 -1.551; H -3.178 -4.207 -0.071; H -2.218 -2.000 1.336; H -0.312 -2.165 -2.424; C 3.985 -1.182 -0.927; C 2.947 -0.284 -0.936; N 1.848 -0.859 -0.332; C 2.207 -2.080 0.035; N 3.493 -2.310 -0.308; H 5.005 -1.123 -1.298; H 2.920 0.728 -1.331; H 1.577 -2.809 0.540; O -0.030 0.619 -2.036; O 0.952 1.846 0.547; O -1.856 0.905 0.446; O 0.202 -0.526 2.067; H -1.920 -4.150 -2.309; H 4.005 -3.173 -0.136; H -0.929 0.859 -2.365; H 0.490 1.446 -2.126; H 1.769 1.621 1.047; H 1.192 2.403 -0.231; H -1.966 1.882 0.535; H -2.618 0.585 -0.082; H 1.076 -0.165 2.335; H -0.447 -0.051 2.636; O 0.208 1.104 5.992; H 0.550 0.217 6.181; H -0.443 0.979 5.259; O -2.085 -5.345 -3.665; H -1.899 -6.260 -3.400; H -2.974 -5.381 -4.054; O 1.887 2.630 4.483; H 1.360 2.094 5.131; H 2.496 3.170 5.008; O -1.530 3.887 -1.857; H -1.928 3.073 -2.235; H -1.777 3.862 -0.904; O -2.216 3.608 0.804; H -1.616 3.754 1.561; H -3.124 3.832 1.120; O -4.757 4.206 1.673; H -5.377 3.469 1.551; H -5.152 4.938 1.174; O -3.969 -0.072 -1.105; H -4.887 0.132 -0.870; H -3.910 -1.041 -1.102; O -2.502 1.425 -2.873; H -3.134 0.884 -2.345; H -2.755 1.309 -3.801; O -0.164 3.194 2.666; H 0.232 2.751 1.878; H 0.565 3.221 3.323; O 2.583 0.889 2.490; H 3.489 0.550 2.533; H 2.476 1.510 3.252; O 1.064 3.157 -1.806; H 0.153 3.555 -1.868; H 1.673 3.758 -2.260; O -1.368 1.011 3.741; H -2.336 1.022 3.704; H -1.063 1.867 3.339"}], "run_times": ["a search by a learned potential (OrbMol-v2, with a cheap continuum), with single points by B3LYP-D4 in C-PCM water in PySCF, 3 runs (3 to 25 atoms): 18 to 422 s each on 8 vCPUs (AMD EPYC).", "relaxation of the likeliest forms by B3LYP-D4 in C-PCM water, in PySCF, 3 runs (25 to 31 atoms): 904 to 2,136 s each on 16 vCPUs (AMD EPYC).", "a search by a learned potential (OrbMol-v2, with a cheap continuum), with single points and forces by B3LYP-D4 in C-PCM water in PySCF, 2 runs (25 atoms): 412 to 621 s each on 8 vCPUs (AMD EPYC, Intel Xeon).", "relaxation of the likeliest forms by B3LYP-D4 in C-PCM water, in PySCF, 2 runs (3 to 9 atoms): 17 to 33 s each on 4 vCPUs (AMD EPYC).", "vibrations by B3LYP-D4 in C-PCM water, in PySCF, 2 runs (3 to 9 atoms): 5 to 77 s each on 4 vCPUs (AMD EPYC).", "def2-TZVPD single points in PySCF, in four functionals in SMD water, and in ωB97M-V also in C-PCM and a vacuum, 8 runs (3 to 25 atoms): 11 to 1,684 s each on 4 vCPUs (AMD EPYC, Intel Xeon).", "vibrations by B3LYP-D4 in C-PCM water, in PySCF (25 atoms): 1,105 s on 16 vCPUs (AMD EPYC).", "a search of outer waters by a learned potential (OrbMol-v2, with a cheap continuum), 5 runs (45 to 67 atoms): 758 to 1,335 s each on 32 vCPUs (AMD EPYC, Intel Xeon).", "relaxation with outer waters by B3LYP-D4 in C-PCM water, in PySCF, 2 runs (61 to 67 atoms): 1,523 to 1,883 s each on 32 vCPUs (AMD EPYC).", "vibrations with outer waters by B3LYP-D4 in C-PCM water, in PySCF, 14 runs (45 to 67 atoms): 1,220 to 5,072 s each on 32 vCPUs (AMD EPYC, Intel Xeon).", "def2-TZVPD single points in PySCF, in three functionals in SMD water, 2 runs (61 to 67 atoms): 1,250 to 2,119 s each on 32 vCPUs (AMD EPYC).", "relaxation with outer waters by B3LYP-D4 in C-PCM water, in PySCF, 3 runs (45 atoms): 362 to 389 s each on 16 vCPUs (AMD EPYC, Intel Xeon).", "def2-TZVPD single points in PySCF, in three functionals in SMD water, 3 runs (45 atoms): 519 to 800 s each on 16 vCPUs (AMD EPYC, Intel Xeon).", "a search by a learned potential (OrbMol-v2, with a cheap continuum), with single points by B3LYP-D4 in C-PCM water in PySCF, 2 runs (28 to 31 atoms): 333 to 617 s each on 16 vCPUs (AMD EPYC, Intel Xeon).", "a search by a learned potential (OrbMol-v2, with a cheap continuum), with single points and forces by B3LYP-D4 in C-PCM water in PySCF, 4 runs (28 to 31 atoms): 535 to 743 s each on 16 vCPUs (AMD EPYC, Intel Xeon).", "relaxation of the likeliest forms by B3LYP-D4 in C-PCM water, in PySCF (25 atoms): 999 s on 8 vCPUs (AMD EPYC).", "def2-TZVPD single points in PySCF, in four functionals in SMD water, and in ωB97M-V also in C-PCM and a vacuum, 4 runs (31 atoms): 1,186 to 1,520 s each on 8 vCPUs (AMD EPYC).", "vibrations by B3LYP-D4 in C-PCM water, in PySCF (31 atoms): 1,277 s on 32 vCPUs (AMD EPYC)."]}